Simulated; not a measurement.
{"formula": "PtP2O6F2", "space_group": "P-3", "property": "orbital make-up of the electronic states", "method": {"name": "r²SCAN+rVV10, with Löwdin's projections of the states", "program": "our DFT code", "known_error": "In our tests on 61 crystals, our DFT code and VASP agreed within 0.05 eV on a centre and 1 point on a share nine times in ten, but another choice of orbitals often changes a share by 10 to 60% of itself, and typically moves a centre by 0.1 eV, or by 0.3 for an early metal's d and 0.7 for a metal's p."}, "notes": ["Our DFT code projects the states on free atoms' orbitals, made orthogonal by Löwdin's method, and our own script averages over energy, so counts and shares are approximate.", "A shell's centre is the mean energy of the middle 80% of its filled states, over all its element's atoms, and its marks are the means around their 10% and 90% points. Its count includes its share of the bonds, so a formally empty shell has one too.", "What a shell has below the lowest energy that is counted, as in the 2s bands of N, O and F, is left out, so its count can be short.", "Energies are from the valence-band top, and states are counted down to −12 eV. A shell may have gaps between its marks, so its centre is a mean and needn't be a level. Weight in a distant band can pull a mark far out, and the centre too.", "The shares of the highest filled and the lowest empty state are means over any states that are degenerate with them. Those within 0.3 eV can differ, since a flatter band nearby can outweigh that state.", "The rest of the states lies in shells that aren't named, such as most elements' outer s, or in no orbital, as between the atoms. Most metals' empty p shells aren't projected on, so their neighbours' counts and shares take in part of that weight.", "These states are calculated without spin–orbit coupling, which would split Pt 5d.", "The remaining notes are on the crystal's structure and ground state.", "In our tests on compounds of Rh, Ir, Pd, Pt or Au with oxygen or a halogen, the gap in r²SCAN+rVV10 was typically 30 to 50% narrower than HSE06's, which may itself be too wide."], "values": {"filled_shells": {"Pt 5d": {"electrons_per_atom": 7.6, "centre_eV": -3.44, "lower_mark_eV": -7.8, "upper_mark_eV": -0.2}, "P 3p": {"electrons_per_atom": 1.0, "centre_eV": -5.93, "lower_mark_eV": -7.8, "upper_mark_eV": -2.2}, "O 2p": {"electrons_per_atom": 5.0, "centre_eV": -3.58, "lower_mark_eV": -7.6, "upper_mark_eV": -0.9}, "F 2p": {"electrons_per_atom": 5.5, "centre_eV": -5.27, "lower_mark_eV": -8.1, "upper_mark_eV": -3.4}}, "shares_within_0.3_eV_of_the_valence_band_top_percent": {"O 2p": 54, "Pt 5d": 39, "F 2p": 2, "P 3p": 1, "the rest": 3}, "shares_within_0.3_eV_of_the_conduction_band_bottom_percent": {"Pt 5d": 50, "O 2p": 33, "P 3p": 3, "F 2p": 2, "the rest": 12}, "shares_of_the_highest_filled_state_percent": {"O 2p": 56, "Pt 5d": 39, "F 2p": 2, "P 3p": 1, "the rest": 2}, "shares_of_the_lowest_empty_state_percent": {"Pt 5d": 50, "O 2p": 31, "P 3p": 4, "F 2p": 1, "the rest": 14}}, "structure": {"cell": {"a": 4.797, "c": 6.79}, "sites": [["Pt", "1a", 0, 0, 0], ["P", "2d", "1/3", "2/3", 0.2314], ["O", "6g", 0.0373, 0.3489, 0.1751], ["F", "2d", "1/3", "2/3", 0.4581]], "relaxed_in": "r²SCAN+rVV10", "starting_structure": "a calculated one from the Alexandria database"}, "ground_state": {"method": "r²SCAN+rVV10", "program": "our DFT code", "energy_above_hull_meV_per_atom": 0, "magnetic_order": "none"}, "run_times": {"this_property": ["Our DFT code, r²SCAN+rVV10 single point with density of states (11 atoms, 144 k-points, 1,352-point k-mesh for the density of states): 18 s on 16 vCPUs (AMD EPYC)."]}}